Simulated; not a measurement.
{"formula": "BaMoO4", "space_group": "I4_1/a", "property": "point defect", "of": {"defect": "C on O's site"}, "method": {"name": "DD-RSH-CAM supercell at one k-point, with the atoms held where r²SCAN left them after a search in PBEsol, and corrected for its size", "program": "VASP 6.6.1, with our DFT code for the band gap and the permittivities, and pydefect 0.10.1 for the correction", "known_error": "Four deep acceptors' levels were 0.4 to 1.2 eV deeper than measured."}, "notes": ["Charges from +4 to −2 were calculated, in a supercell of 60 atoms whose images lie 10.9 Å apart. There, at one mean-value k-point, away from Γ, VASP relaxed 22 defect structures with PBEsol, and then, with r²SCAN, the best at each charge that the defect held. A relaxation stops, often at its first step in the second functional, once it is predicted to gain under 4 meV more in the first or 8 meV in the second, and that gain is counted. One that runs out of steps may have up to 50 meV left. The size correction (after Kumagai and Oba) uses a static permittivity of 8.0 to 10.2 by axis.", "The remaining notes are on the crystal's structure and ground state.", "In a wide-gap oxide of Ti, V, Nb, Ta, Mo or W, the gap in r²SCAN is typically 0 to 15% below the measured edge of absorption, by our tests."], "caution": "Some of these results are doubtful; see the notes after them.", "structure": {"origin_choice": 2, "cell": {"a": 5.616, "c": 12.758}, "sites": [["Ba", "4a", 0, 0.25, 0.125], ["Mo", "4b", 0, 0.25, 0.625], ["O", "16f", 0.1208, 0.0177, 0.7025]], "relaxed_in": "r²SCAN", "starting_structure": "a measured one from the Crystallography Open Database"}, "values": {"host_band_gap_eV": 7.45, "stable_charges": [4, 2, 1, 0, -1, -2], "further_charges_may_be_stable": true, "transition_levels": [{"charges": "+4/+2", "above_valence_band_eV": 4.02, "below_conduction_band_eV": 3.43}, {"charges": "+2/+1", "above_valence_band_eV": 4.36, "below_conduction_band_eV": 3.08}, {"charges": "+1/0", "above_valence_band_eV": 5.07, "below_conduction_band_eV": 2.38}, {"charges": "0/-1", "above_valence_band_eV": 5.13, "below_conduction_band_eV": 2.32}, {"charges": "-1/-2", "above_valence_band_eV": 5.68, "below_conduction_band_eV": 1.77}]}, "ground_state": {"method": "r²SCAN", "program": "our DFT code", "energy_above_hull_meV_per_atom": 0, "magnetic_order": "none"}, "notes_on_the_results": {"notes": ["VASP then ran DD-RSH-CAM on seven of the defect's structures and on the perfect cell, with the atoms held. Those are the states that were stable in r²SCAN or might become so, and the hybrid hasn't tested any other charge. The valence-band top is the perfect cell's highest level, moved by r²SCAN's step from its k-point to the true top, and the gap of 7.4 eV is DD-RSH-CAM's by our DFT code. DD-RSH-CAM's share of exact exchange falls from 100% at short range to 30% at long range, which is the inverse of the crystal's electronic permittivity, and is half way between at 0.4 Å. Where a band edge is made of d levels whose shell isn't full, DD-RSH-CAM's gap can be far too wide: by 1 to 3 eV in the monoxides from MnO to NiO (Liu et al., 2020, J. Phys.: Condens. Matter 32, 015502). In our tests it is 0.7 eV too wide in TiO₂, whose shell is empty, and in LiCoO₂, whose cobalt has no moment, it is 6.5 eV where HSE06 gives 4.2.", "As the Fermi level rises through the gap, the defect's charge goes from +4 to +2, then +1, then 0, then −1, then −2. (+4/+2) lies 4.02 eV above the valence-band top and 3.43 eV below the conduction-band bottom. It takes more than one electron at once (negative U), and there the charge +3 lies 0.19 eV higher. (+2/+1) lies 4.36 eV above the valence-band top and 3.08 eV below the conduction-band bottom. (+1/0) lies 5.07 eV above the valence-band top and 2.38 eV below the conduction-band bottom. (0/−1) lies 5.13 eV above the valence-band top and 2.32 eV below the conduction-band bottom. (−1/−2) lies 5.68 eV above the valence-band top and 1.77 eV below the conduction-band bottom.", "Counting from the valence-band top, the study from r²SCAN's energies, in HSE06's gap of 5.6 eV, has (+4/+2) at 2.56 eV; (+2/+1) at 2.95 eV; (+1/0) at 3.46 eV; (0/−1) at 3.92 eV; (−1/−2) at 4.34 eV. That puts (+4/+2) 3.02 eV, (+2/+1) 2.64 eV, (+1/0) 2.13 eV, (0/−1) 1.66 eV and (−1/−2) 1.24 eV below HSE06's conduction-band bottom.", "At a charge of −2, it has 1 Mo at 1.78 Å, where O had 1 Mo at 1.77 Å, and lies 0.4 Å off the site. At a charge of −1, with one unpaired electron and 56% of the atoms' spin on one C, it has 1 Mo at 1.85 Å, where O had 1 Mo at 1.77 Å. At a charge of 0, it has 1 O at 1.47 Å and 1 Mo at 1.95 Å, where O had 1 Mo at 1.77 Å, and lies 1.4 Å off the site. At a charge of +1, with one unpaired electron and 46% of the atoms' spin on one Mo, it has 1 O at 1.34 Å and 1 Mo at 1.96 Å, where O had 1 Mo at 1.77 Å, and lies 1.4 Å off the site, and one Mo atom has moved 0.8 Å away from the defect's site. At a charge of +2, it has 1 O at 1.27 Å, where O had 1 Mo at 1.77 Å, and lies 1.4 Å off the site, and one Mo atom has moved 0.9 Å away from the defect's site.", "At a charge of +4, DD-RSH-CAM leaves a force of 3.7 eV/Å, net of any in the perfect cell, on an atom, so that state might gain up to some tenths of an eV by relaxing.", "At a charge of +4 at least one starting structure didn't settle, or rearranged the whole cell, and is left out.", "No charge more positive than +4 was calculated, though it may reach one, so a level may be missing. Only the nearest neighbours are listed, so longer bonds may be left out.", "The charge 0 is stable by only 0.03 eV, which is within this method's error, so it may not be stable at all.", "The remaining notes are on the crystal's structure and ground state.", "Learned potentials relaxed some other structures of this formula and put them higher, and DFT didn't calculate them, so one may still be lower."]}, "run_times": {"this_property": ["Our DFT code, r²SCAN DFPT permittivity and Born charges with their ground state (12 atoms, 4×4×4 k-mesh, 4×4×4 k-mesh for the density and further k-points of its own for the field's response): 9 s on 16 vCPUs (AMD EPYC).", "Our DFT code, RPA@r²SCAN dielectric matrix at one q-point with its ground state (12 atoms, 4 k-points, 839 empty bands, 150 eV screening cutoff): 13 s on 16 vCPUs (AMD EPYC).", "Our DFT code, DD-RSH-CAM single point (12 atoms, 32 k-points): 22 s on 16 vCPUs (AMD EPYC).", "Our DFT code, DD-RSH-CAM's screened stand-in single point with band energies (12 atoms, 32 k-points, bands at 1 k-point): 33 s on 16 vCPUs (AMD EPYC).", "Our DFT code, r²SCAN single point (12 atoms, 4×4×4 k-mesh): 4 s on 4 vCPUs (AMD EPYC).", "Our DFT code, HSE06 single point with band energies (12 atoms, 32 k-points, bands at 1 k-point): 16 s on 16 vCPUs (AMD EPYC).", "Our DFT code, r²SCAN single point with band energies (12 atoms, 5×5×5 k-mesh, bands at 4 k-points): 7 s on 4 vCPUs (Intel Xeon).", "Our DFT code, r²SCAN DFPT Γ-point phonons, permittivity and Born charges with their ground state (12 atoms, 4×4×4 k-mesh, 4×4×4 k-mesh for the density and further k-points of its own for the field's response): 12 s on 16 vCPUs (AMD EPYC).", "pydefect, finite-size charge corrections, 32 runs: 2 to 3 s each on 4 vCPUs, summing to 71 s.", "Its runs, timed or not, include those on the perfect crystal, and the semilocal search for the defect's structures."]}}